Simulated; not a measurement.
{"material": "Pt(001) on YF₃(010) (β-YF₃ structure)", "family": "metal films on oxides and halides", "design": {"metal": "Pt(001)", "substrate": "YF3(010)"}, "interface": "Pt(001) on YF₃(010) (β-YF₃ structure)", "metal_structure": "fcc", "model": "A clean film on a clean face, at 0 K. It is strained to a common cell with at least six of its atoms to a layer, and never to a smaller one or a multiple of that, even where the two lattices match, so it usually meets the face at many different sites. The work of adhesion is the work to part them, or twice the metal's surface energy if that is less. The contact angle follows from it by the Young–Dupré equation.", "method": "r²SCAN+rVV10 with PAW at 450 eV, in the DFT code. The learned potential PET-MAD searched for the face's reconstruction and the film's placing, and DFT relaxed the lowest that it found, with the ceramic's lower half held and the film's outer layers rigid. There is no dipole correction. Each material's crystal and surface energy, and an insulator's band edges, were calculated once beforehand, and aren't among this design's timed runs.", "check_against_measurements": {"summary": "The work of adhesion was compared with published wetting, mostly read at second hand (Harding 1970, Ogino 1973, Li 1992, Gladkikh 2015, and others). Nearly all is of liquid drops, whose works were divided by 0.78, the median ratio of the liquids' measured tensions to the calculated surface energies. On 46 pairs, changes were 0.73 J/m² off, against 0.84 for predicting none, but changes of substrate alone were no better than predicting none, and Fe, Co and Ni on silica came out about 1 J/m² too low. So the least change is supported only for a change of metal. A single contact angle, fitted to all pairs, does better, at 0.60. Pairs that reacted in the laboratory were left out, though some are allowed here, such as Ti on MgO. The angle was not scored, and the height and the barrier are unchecked. Three pairs that were found later, on Y₂O₃ and BaTiO₃, were missed by 0.4 to 0.6 J/m², and leave those figures nearly as they are. Only 16 of the listed crystals were compared, so the rest are unchecked, as are films of Sb, Bi and compounds.", "properties": {"work of adhesion": {"bar": "missed, with an error in a change of 0.73 J/m² where at most 0.45 was allowed, and 73% of signs right where 80% were needed", "least_change_taken_as_resolved": "0.8 J/m²"}}, "failed": {"a work of adhesion's change between two substrates": "an error in a change of 0.68 J/m², against a bar of 0.45 and 0.60 for predicting no change"}}, "known_limit": "The work to part is the strained film's, while the metal's surface energy is the unstrained one. The contact angle, the cap on the work of adhesion and any interface energy therefore mix the two, and may be biased where the strain changes the film's area by over 5%, as it does in this cell. The size of that bias wasn't calculated.", "work_of_adhesion_J_per_m2": 0.45, "work_to_part_J_per_m2": 0.45, "work_to_part_before_sides_relax_J_per_m2": 0.48, "work_to_part_by_PET_MAD_J_per_m2": 0.14, "given_back_as_sides_relax_J_per_m2": {"film": 0.01, "ceramic": 0.01}, "contact_angle_degrees": 145, "metal_surface_energy_J_per_m2": 2.5, "ceramic_surface_energy_mean_of_both_faces_J_per_m2": 0.81, "first_layer_above_highest_ceramic_atom_angstrom": 2.44, "first_layer_to_nearest_ceramic_atom": {"Pt–F": {"least_angstrom": 2.54, "mean_angstrom": 2.88, "film_atoms": 10, "film_atoms_near_the_least": 4, "near_means_within_angstrom": 0.35}, "Pt–Y": {"least_angstrom": 3.77, "mean_angstrom": 3.97, "film_atoms": 10, "film_atoms_near_the_least": 9, "near_means_within_angstrom": 0.35}}, "in_the_top_angstrom_of_a_cell_of_the_bare_face": "2 F", "area_angstrom2": 83.0, "film_principal_strains": [0.0505, 0.0253], "angle_as_laid_between_film_shortest_in_plane_bond_and_face_shortest_repeat_degrees": 26.0, "k_mesh": [4, 2, 1], "electron_barrier_with_HSE06_edges_eV": 4.71, "ceramic_HSE06_gap_on_its_mesh_eV": 10.32, "barrier_range_over_the_middle_atoms_eV": 0.06, "barrier_definition": "The bulk's HSE06 conduction edge, lined up on the electrostatic potential at the slab's middle atoms, less the slab's r²SCAN+rVV10 Fermi level. The range is the span of those atoms' line-ups. That span is between single sites of a thin, relaxed slab, and isn't the mean's error. In 173 test designs the innermost atoms alone moved the mean by at most about 0.25 eV.", "bulk_HSE06_and_r2SCAN_edges_seconds_on_16_CPUs": 31, "crystals": ["YF₃ is indexed in Pnma, with a = 6.364 Å, b = 6.838 Å, c = 4.347 Å, as DFT relaxed it. It started from the Crystallography Open Database's entry 4124705, which PET-MAD relaxed first."], "structure_relaxed_by_PET_MAD": {"cell_angstrom": [[0.0, 6.364, 0.0], [-13.041, 0.0, 0.0], [0.0, 0.0, 31.891]], "elements": ["F", "F", "F", "F", "F", "F", "Y", "Y", "Y", "Y", "Y", "Y", "F", "F", "F", "F", "F", "F", "F", "F", "F", "F", "F", "F", "F", "F", "F", "F", "F", "F", "Y", "Y", "Y", "Y", "Y", "Y", "F", "F", "F", "F", "F", "F", "F", "F", "F", "F", "F", "F", "F", "F", "F", "F", "F", "F", "Y", "Y", "Y", "Y", "Y", "Y", "F", "F", "F", "F", "F", "F", "F", "F", "F", "F", "F", "F", "F", "F", "F", "F", "F", "F", "Y", "Y", "Y", "Y", "Y", "Y", "F", "F", "F", "F", "F", "F", "F", "F", "F", "F", "F", "F", "Pt", "Pt", "Pt", "Pt", "Pt", "Pt", "Pt", "Pt", "Pt", "Pt", "Pt", "Pt", "Pt", "Pt", "Pt", "Pt", "Pt", "Pt", "Pt", "Pt", "Pt", "Pt", "Pt", "Pt", "Pt", "Pt", "Pt", "Pt", "Pt", "Pt", "Pt", "Pt", "Pt", "Pt", "Pt", "Pt", "Pt", "Pt", "Pt", "Pt"], "positions_angstrom": [[-4.954, 1.011, 5.5], [-0.607, 1.011, 5.5], [-9.301, 1.011, 5.5], [-5.917, 4.194, 5.5], [-1.57, 4.194, 5.5], [-10.264, 4.194, 5.5], [-4.697, 5.563, 6.757], [-0.35, 5.563, 6.757], [-9.043, 5.563, 6.757], [-6.174, 2.38, 6.757], [-1.827, 2.38, 6.757], [-10.521, 2.38, 6.757], [-8.242, 3.318, 6.714], [-3.895, 3.318, 6.714], [-12.589, 3.318, 6.714], [-6.976, 0.136, 6.714], [-2.629, 0.136, 6.714], [-11.323, 0.136, 6.714], [-5.964, 4.236, 8.074], [-1.617, 4.236, 8.074], [-10.311, 4.236, 8.074], [-4.906, 1.054, 8.074], [-0.559, 1.054, 8.074], [-9.253, 1.054, 8.074], [-7.05, 2.139, 8.891], [-2.703, 2.139, 8.891], [-11.397, 2.139, 8.891], [-8.167, 5.321, 8.892], [-3.82, 5.321, 8.892], [-12.514, 5.321, 8.892], [-8.412, 0.831, 10.19], [-4.065, 0.831, 10.19], [-12.759, 0.831, 10.19], [-6.803, 4.013, 10.19], [-2.457, 4.013, 10.19], [-11.15, 4.013, 10.19], [-4.725, 3.042, 10.198], [-0.378, 3.042, 10.198], [-9.072, 3.042, 10.198], [-6.144, 6.225, 10.198], [-1.797, 6.225, 10.198], [-10.491, 6.225, 10.198], [-8.18, 5.308, 11.468], [-3.833, 5.308, 11.468], [-12.527, 5.308, 11.468], [-7.034, 2.126, 11.468], [-2.687, 2.126, 11.468], [-11.381, 2.126, 11.468], [-4.853, 1.048, 12.371], [-0.505, 1.045, 12.369], [-9.197, 1.047, 12.377], [-6.014, 4.226, 12.371], [-1.666, 4.226, 12.37], [-10.361, 4.23, 12.376], [-4.618, 5.512, 13.624], [-0.263, 5.51, 13.626], [-8.962, 5.514, 13.637], [-6.259, 2.33, 13.631], [-1.908, 2.326, 13.624], [-10.599, 2.332, 13.634], [-8.321, 3.305, 13.645], [-3.974, 3.303, 13.645], [-12.668, 3.302, 13.641], [-6.892, 0.117, 13.644], [-2.546, 0.118, 13.64], [-11.236, 0.12, 13.645], [-5.994, 4.207, 14.951], [-1.644, 4.206, 14.947], [-10.332, 4.206, 14.962], [-4.88, 1.027, 14.95], [-0.529, 1.023, 14.947], [-9.224, 1.027, 14.963], [-7.075, 2.116, 15.79], [-2.724, 2.112, 15.783], [-11.421, 2.118, 15.786], [-8.145, 5.305, 15.806], [-3.801, 5.3, 15.777], [-12.484, 5.296, 15.782], [-8.383, 0.809, 17.109], [-4.047, 0.8, 17.083], [-12.731, 0.797, 17.082], [-6.829, 3.983, 17.093], [-2.488, 3.986, 17.065], [-11.181, 3.982, 17.108], [-4.765, 3.032, 17.144], [-0.436, 3.027, 17.161], [-9.116, 3.043, 17.172], [-6.094, 6.216, 17.155], [-1.754, 6.215, 17.144], [-10.431, 6.206, 17.175], [-8.11, 5.328, 18.38], [-3.79, 5.315, 18.329], [-12.498, 5.324, 18.336], [-7.07, 2.148, 18.348], [-2.738, 2.139, 18.342], [-11.432, 2.125, 18.34], [-15.073, 8.336, 20.727], [-13.866, 5.806, 20.77], [-12.544, 9.638, 20.788], [-17.748, 7.127, 20.797], [-16.421, 10.886, 20.768], [-21.72, 8.33, 20.782], [-20.299, 5.855, 20.745], [-19.025, 9.665, 20.786], [-24.278, 7.037, 20.779], [-23.036, 10.848, 20.778], [-14.504, 10.254, 22.586], [-13.21, 7.718, 22.583], [-11.898, 5.173, 22.594], [-17.082, 9.005, 22.586], [-15.792, 6.449, 22.58], [-21.019, 10.272, 22.559], [-19.724, 7.723, 22.577], [-18.412, 5.181, 22.583], [-23.63, 8.963, 22.589], [-22.316, 6.417, 22.574], [-15.153, 8.353, 24.428], [-13.849, 5.807, 24.428], [-12.545, 9.626, 24.428], [-17.761, 7.08, 24.428], [-16.457, 10.898, 24.428], [-21.673, 8.353, 24.428], [-20.369, 5.807, 24.428], [-19.065, 9.626, 24.428], [-24.281, 7.08, 24.428], [-22.977, 10.898, 24.428], [-14.501, 10.262, 26.391], [-13.197, 7.716, 26.391], [-11.893, 5.17, 26.391], [-17.109, 8.989, 26.391], [-15.805, 6.443, 26.391], [-21.021, 10.262, 26.391], [-19.717, 7.716, 26.391], [-18.413, 5.17, 26.391], [-23.629, 8.989, 26.391], [-22.325, 6.443, 26.391]]}, "structure_relaxed_by_DFT": {"cell_angstrom": [[0.0, 6.364, 0.0], [-13.041, 0.0, 0.0], [0.0, 0.0, 31.891]], "elements": ["F", "F", "F", "F", "F", "F", "Y", "Y", "Y", "Y", "Y", "Y", "F", "F", "F", "F", "F", "F", "F", "F", "F", "F", "F", "F", "F", "F", "F", "F", "F", "F", "Y", "Y", "Y", "Y", "Y", "Y", "F", "F", "F", "F", "F", "F", "F", "F", "F", "F", "F", "F", "F", "F", "F", "F", "F", "F", "Y", "Y", "Y", "Y", "Y", "Y", "F", "F", "F", "F", "F", "F", "F", "F", "F", "F", "F", "F", "F", "F", "F", "F", "F", "F", "Y", "Y", "Y", "Y", "Y", "Y", "F", "F", "F", "F", "F", "F", "F", "F", "F", "F", "F", "F", "Pt", "Pt", "Pt", "Pt", "Pt", "Pt", "Pt", "Pt", "Pt", "Pt", "Pt", "Pt", "Pt", "Pt", "Pt", "Pt", "Pt", "Pt", "Pt", "Pt", "Pt", "Pt", "Pt", "Pt", "Pt", "Pt", "Pt", "Pt", "Pt", "Pt", "Pt", "Pt", "Pt", "Pt", "Pt", "Pt", "Pt", "Pt", "Pt", "Pt"], "positions_angstrom": [[-4.954, 1.011, 5.5], [-0.607, 1.011, 5.5], [-9.301, 1.011, 5.5], [-5.917, 4.194, 5.5], [-1.57, 4.194, 5.5], [-10.264, 4.194, 5.5], [-4.697, 5.563, 6.757], [-0.35, 5.563, 6.757], [-9.043, 5.563, 6.757], [-6.174, 2.38, 6.757], [-1.827, 2.38, 6.757], [-10.521, 2.38, 6.757], [-8.242, 3.318, 6.714], [-3.895, 3.318, 6.714], [-12.589, 3.318, 6.714], [-6.976, 0.136, 6.714], [-2.629, 0.136, 6.714], [-11.323, 0.136, 6.714], [-5.964, 4.236, 8.074], [-1.617, 4.236, 8.074], [-10.311, 4.236, 8.074], [-4.906, 1.054, 8.074], [-0.559, 1.054, 8.074], [-9.253, 1.054, 8.074], [-7.05, 2.139, 8.891], [-2.703, 2.139, 8.891], [-11.397, 2.139, 8.891], [-8.167, 5.321, 8.892], [-3.82, 5.321, 8.892], [-12.514, 5.321, 8.892], [-8.412, 0.831, 10.19], [-4.065, 0.831, 10.19], [-12.759, 0.831, 10.19], [-6.803, 4.013, 10.19], [-2.457, 4.013, 10.19], [-11.15, 4.013, 10.19], [-4.725, 3.042, 10.198], [-0.378, 3.042, 10.198], [-9.072, 3.042, 10.198], [-6.144, 6.225, 10.198], [-1.797, 6.225, 10.198], [-10.491, 6.225, 10.198], [-8.18, 5.308, 11.468], [-3.833, 5.308, 11.468], [-12.527, 5.308, 11.468], [-7.034, 2.126, 11.468], [-2.687, 2.126, 11.468], [-11.381, 2.126, 11.468], [-4.857, 1.057, 12.343], [-0.511, 1.055, 12.337], [-9.201, 1.056, 12.345], [-6.014, 4.238, 12.342], [-1.666, 4.237, 12.338], [-10.36, 4.24, 12.344], [-4.631, 5.532, 13.611], [-0.277, 5.528, 13.605], [-8.974, 5.531, 13.619], [-6.246, 2.349, 13.615], [-1.9, 2.346, 13.607], [-10.589, 2.351, 13.614], [-8.319, 3.321, 13.609], [-3.974, 3.32, 13.608], [-12.667, 3.317, 13.604], [-6.899, 0.137, 13.611], [-2.554, 0.136, 13.604], [-11.244, 0.139, 13.607], [-5.993, 4.224, 14.92], [-1.646, 4.225, 14.907], [-10.333, 4.223, 14.922], [-4.886, 1.042, 14.921], [-0.536, 1.04, 14.907], [-9.229, 1.042, 14.922], [-7.083, 2.131, 15.738], [-2.735, 2.126, 15.729], [-11.426, 2.13, 15.729], [-8.141, 5.314, 15.749], [-3.799, 5.312, 15.729], [-12.484, 5.305, 15.719], [-8.386, 0.815, 17.057], [-4.041, 0.806, 17.053], [-12.731, 0.802, 17.027], [-6.836, 3.99, 17.056], [-2.488, 3.992, 17.024], [-11.192, 3.987, 17.061], [-4.775, 3.032, 17.092], [-0.437, 3.039, 17.082], [-9.13, 3.045, 17.102], [-6.094, 6.222, 17.1], [-1.76, 6.226, 17.08], [-10.439, 6.214, 17.099], [-8.13, 5.336, 18.303], [-3.795, 5.306, 18.264], [-12.515, 5.331, 18.25], [-7.084, 2.153, 18.278], [-2.715, 2.145, 18.265], [-11.446, 2.126, 18.267], [-15.076, 8.326, 20.701], [-13.87, 5.797, 20.735], [-12.556, 9.623, 20.752], [-17.757, 7.116, 20.762], [-16.418, 10.876, 20.733], [-21.723, 8.319, 20.746], [-20.275, 5.826, 20.718], [-19.0, 9.654, 20.748], [-24.257, 7.02, 20.75], [-23.034, 10.839, 20.745], [-14.501, 10.248, 22.545], [-13.198, 7.703, 22.538], [-11.9, 5.159, 22.547], [-17.075, 8.992, 22.542], [-15.794, 6.443, 22.534], [-21.013, 10.258, 22.503], [-19.724, 7.725, 22.529], [-18.399, 5.175, 22.544], [-23.634, 8.957, 22.544], [-22.306, 6.402, 22.527], [-15.152, 8.344, 24.33], [-13.848, 5.798, 24.33], [-12.544, 9.617, 24.33], [-17.76, 7.071, 24.33], [-16.456, 10.89, 24.33], [-21.672, 8.344, 24.33], [-20.368, 5.798, 24.33], [-19.064, 9.617, 24.33], [-24.28, 7.071, 24.33], [-22.976, 10.89, 24.33], [-14.5, 10.254, 26.293], [-13.196, 7.708, 26.293], [-11.892, 5.162, 26.293], [-17.108, 8.981, 26.293], [-15.804, 6.435, 26.293], [-21.02, 10.254, 26.293], [-19.716, 7.708, 26.293], [-18.412, 5.162, 26.293], [-23.628, 8.981, 26.293], [-22.324, 6.435, 26.293]]}, "run_times": ["search of a film's placings with PET-MAD (136 atoms): 63 s on 16 vCPUs (AMD EPYC).", "r²SCAN+rVV10 relaxation of a slab, 5 runs (40 to 136 atoms): 55 to 404 s each on 16 vCPUs (AMD EPYC, Intel Xeon).", "r²SCAN+rVV10 levels of a slab (136 atoms): 96 s on 16 vCPUs (AMD EPYC)."]}